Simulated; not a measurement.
{"formula": "BaLaAuTeSe2", "space_group": "Cmcm", "property": "point defect", "of": {"defect": "Se on Te's site"}, "method": {"name": "HSE06 supercell at one k-point, with the atoms held where r²SCAN+rVV10 left them after a search in PBEsol, and corrected for its size", "program": "VASP 6.6.1, with our DFT code for the band gap and the permittivities, and pydefect 0.10.1 for the correction"}, "notes": ["Charges from +2 to −2 were calculated, in a supercell of 48 atoms whose images lie 9.8 Å apart. There, at one mean-value k-point, away from Γ, VASP relaxed 15 defect structures with PBEsol, and then, with r²SCAN+rVV10, the best at each charge that the defect held. A relaxation stops, often at its first step in the second functional, once it is predicted to gain under 4 meV more in the first or 8 meV in the second, and that gain is counted. One that runs out of steps may have up to 50 meV left. The size correction (after Kumagai and Oba) uses a static permittivity of 12.3 to 19.6 by axis.", "An electron that might trap itself beside it wasn't sought. Only the nearest neighbours are listed, so longer bonds may be left out.", "The remaining notes are on the crystal's structure and ground state.", "The gap in r²SCAN+rVV10 is typically 20 to 30% too narrow, by our tests."], "caution": "Some of these results are doubtful; see the notes after them.", "values": {"host_band_gap_eV": 1.76, "stable_charges": [0], "transition_levels": []}, "structure": {"cell": {"a": 4.371, "b": 14.642, "c": 11.563}, "sites": [["Ba", "4c", 0, 0.2272, 0.25], ["La", "4a", 0, 0, 0], ["Au", "4c", 0, 0.5272, 0.25], ["Te", "4c", 0, 0.9084, 0.25], ["Se", "8f", 0, 0.3656, 0.5664]], "relaxed_in": "r²SCAN+rVV10", "starting_structure": "a calculated one from the Open Quantum Materials Database"}, "ground_state": {"method": "r²SCAN+rVV10", "program": "our DFT code", "energy_above_hull_meV_per_atom": 62, "magnetic_order": "none"}, "notes_on_the_results": {"notes": ["VASP then ran HSE06 on one of the defect's structures and on the perfect cell, with the atoms held. Those are the states that were stable in r²SCAN or might become so, and the hybrid hasn't tested any other charge. The valence-band top is the perfect cell's highest level, moved by r²SCAN's step from its k-point to the true top, and the gap of 1.8 eV is HSE06's by our DFT code. These values leave out spin–orbit coupling, which narrows the ground state's gap by 0.08 eV.", "The defect is neutral at every Fermi level, with no level found in the gap. No positive state was found to be stable in the gap. No negative state was found to be stable in the gap.", "Counting from the valence-band top, the study from r²SCAN+rVV10's energies, in the same gap, has no level in the gap.", "At a charge of 0, it has 2 Au at 2.71 to 2.74 Å, 2 La at 3.01 Å and 2 Ba at 3.36 Å, where Te had 2 Au at 2.79 Å, 2 La at 3.19 Å and 2 Ba at 3.44 Å.", "Much of the conduction-band bottom lies on La, whose 4f levels r²SCAN+rVV10 misplaces, so the defect's levels are less sure than usual."], "on_the_method": {"known_error": "This sort of defect wasn't checked systematically, but donors' levels deeper than 0.1 eV were 0.3 eV from measured ones on average, and anion vacancies' 0.5 eV."}}, "run_times": {"this_property": ["Our DFT code, r²SCAN single point, 2 runs (12 atoms): 12 s (24 k-points) and 22 s (120 k-points) on 4 vCPUs (AMD EPYC).", "Our DFT code, r²SCAN single point with band energies (12 atoms, 24 k-points, bands at 57 k-points): 11 s on 16 vCPUs (AMD EPYC).", "Our DFT code, r²SCAN single point with band energies (12 atoms, 24 k-points, bands at 12 k-points): 21 s on 4 vCPUs (AMD EPYC).", "Our DFT code, HSE06 single point with band energies (12 atoms, 48 k-points, bands at 1 k-point): 3.9 min on 16 vCPUs (AMD EPYC).", "Our DFT code, r²SCAN single point with band energies (12 atoms, 81 k-points, bands at 4 k-points): 19 s on 4 vCPUs (AMD EPYC).", "Our DFT code, r²SCAN DFPT Γ-point phonons, permittivity and Born charges with their ground state (12 atoms, 80 k-points, further k-points of its own for the field's response): 1.8 min on 16 vCPUs (AMD EPYC).", "pydefect, finite-size charge corrections, 12 runs: 2 to 3 s each on 4 vCPUs (Intel Xeon), summing to 27 s.", "Its runs, timed or not, include those on the perfect crystal, and the semilocal search for the defect's structures."]}}